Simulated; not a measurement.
{"formula": "Ba2InNbO6", "space_group": "Fm-3m", "property": "point defect", "of": {"defect": "In on Nb's site"}, "method": {"name": "r²SCAN supercell at one k-point, searched from several starting structures in PBEsol, relaxed in VASP, given its energies by single points in our DFT code, corrected for its size, and set against HSE06's band edges", "program": "VASP 6.6.1 for the supercells' structures, with our DFT code for their energies, our DFT code for the band edges and the permittivity, and pydefect 0.10.1 for the correction", "known_error": "This sort of defect wasn't checked systematically, but donors' levels deeper than 0.1 eV were 0.4 eV from measured ones on average, and anion vacancies' 0.6 eV; formation energies were 0.5 eV off for Schottky and Frenkel pairs, nearly all in halides, and a like calculation of neutral oxygen vacancies was 0.8 eV off. All those tests but the oxygen vacancies' had VASP's energies for the supercells, and not our DFT code's. The cells weren't relaxed again in our DFT code, which would usually change the energies only slightly."}, "notes": ["The remaining notes are on the crystal's structure and ground state.", "In a wide-gap oxide of Ti, V, Nb, Ta, Mo or W, the gap in r²SCAN is typically 0 to 15% below the measured edge of absorption, by our tests."], "caution": "Some of these results are doubtful; see the notes after them.", "structure": {"cell": {"a": 8.307}, "sites": [["Ba", "8c", 0.25, 0.25, 0.25], ["In", "4a", 0, 0, 0], ["Nb", "4b", 0.5, 0.5, 0.5], ["O", "24e", 0.2603, 0, 0]], "relaxed_in": "r²SCAN", "starting_structure": "a calculated one from the Materials Project"}, "values": {"host_band_gap_eV": 5.12, "stable_charges": [0, -2], "further_charges_may_be_stable": true, "transition_levels": [{"charges": "0/-2", "above_valence_band_eV": null, "below_conduction_band_eV": null}], "formation_energy_with_fermi_level_at_valence_band_top_eV": {"0": null, "-2": 4.42}, "formation_energy_with_fermi_level_in_mid_gap_eV": -0.7, "growth_for_these_energies": {"favours_the_defect": "most", "chemical_potentials_from_elements_at_0_K_eV": {"In": -3.07, "Nb": -10.07}, "in_equilibrium_with": ["O₂ gas at 1000 K and 1 bar", "solid Ba₄InNbO₈ (structure by analogy)", "solid BaIn₂O₄ from OQMD"]}, "opposite_growth": {"chemical_potentials_from_elements_at_0_K_eV": {"In": 0.0, "Nb": -2.95}, "in_equilibrium_with": ["elemental In", "solid Ba₅Nb₄O₁₅ from the Materials Project"], "adds_to_formation_energy_eV": 4.05}}, "ground_state": {"method": "r²SCAN", "program": "our DFT code", "energy_above_hull_meV_per_atom": 0, "magnetic_order": "none"}, "notes_on_the_results": {"notes": ["Charges from +2 to −2 were calculated, in a supercell of 60 atoms whose images lie 10.2 Å apart. There, at one mean-value k-point, away from Γ, VASP relaxed 17 defect structures with PBEsol, and then, with r²SCAN, the best at each charge that the defect held. A relaxation stops, often at its first step in the second functional, once it is predicted to gain under 4 meV more in the first or 8 meV in the second, and that gain is counted. One that runs out of steps may have up to 50 meV left. The size correction (after Kumagai and Oba) uses a static permittivity of 29.", "Aligned by the mean electrostatic potential, HSE06's valence-band top lies 0.76 eV below r²SCAN's, and its conduction-band bottom 0.37 eV above r²SCAN's, whose gap is 4.00 eV with the supercell's settings. Unless it is said below, a deep level stays put while those edges move, so its depth changes by that edge's shift.", "The formation energies and levels are from single points in our DFT code with r²SCAN, at the same k-point, on the structures that VASP relaxed: the perfect cell's and the defect's at charges of +1, 0, −1 and −2. The elements' energies are our DFT code's too, as the chemical potentials are. The structures, the spins, the orbitals that decide which states count and the relaxation that follows a capture are VASP's. So are r²SCAN's own gap and band edges above.", "It isn't clear whether one of its orbitals shifts with a band edge from r²SCAN to HSE06, which leaves its acceptor level unsettled.", "At a charge of −2, it has 6 O at 2.11 Å, where Nb had 6 O at 1.99 Å. At a charge of 0, it has 6 O at 2.03 to 2.18 Å, where Nb had 6 O at 1.99 Å, and 2 O atoms have moved 0.7 to 0.8 Å off their sites, and two O have formed a bond of 1.58 Å.", "Not every starting structure settled in the search for a distortion that traps a hole at a charge of −2, so a lower state at a charge of −1 may have been missed.", "These further numbers aren't settled. A state at a charge of +1 isn't counted, since a carrier is too loosely held for this method to be trusted on its energy. At a charge of −1 the search for a trapped hole found one that is bound by 1.06 eV, but without the hole that structure relaxes in PBEsol to 0.21 eV below the counted one at −2. The distortion that traps the hole costs 0.78 eV, so that its light would peak at 3.28 eV.", "These numbers aren't settled, and are only for information. With the Fermi level at the valence-band top, the formation energy came out at 4.06 eV at a charge of −1.", "O₂ is taken as no richer than at 1000 K and 1 bar, and all else is at 0 K. With the Fermi level near enough to the conduction-band bottom its energy is below zero, so it would form until it had pushed the Fermi level back.", "No charge more negative than −2 was calculated, so any level at which this In takes electrons into its own s shell is missing. This In has no valence electron left to give once the defect's charge is −2, so at 0 the further holes are on the host's atoms. Only the nearest neighbours are listed, so longer bonds may be left out. In such a compound of Nb, HSE06's gap may be too wide as well as too narrow, and the levels' depths err with it. The edges' error also passes into the formation energies of charged states, and of those with a shallow or localised carrier.", "With two or more holes, this defect may have a lower structure than the search found, since two O atoms can then bond, and not every pair was tried. So the values that this is likeliest to change aren't given, and the others are for the structures that were found."]}, "run_times": {"this_property": ["Our DFT code, r²SCAN single point, 6 runs: from 7 s (10 atoms, 4×4×4 k-mesh) to 66 s (60 atoms, 1 k-point, spin-polarised, charged cell) on 4 vCPUs, summing to 3.2 min.", "Our DFT code, HSE06 single point (10 atoms, 4×4×4 k-mesh): 28 s on 16 vCPUs (AMD EPYC).", "Our DFT code, r²SCAN single point with band energies (10 atoms, 5×5×5 k-mesh, bands at 4 k-points): 13 s on 4 vCPUs (AMD EPYC).", "Our DFT code, r²SCAN DFPT Γ-point phonons, permittivity and Born charges with their ground state (10 atoms, 4×4×4 k-mesh, further k-points of its own for the field's response): 39 s on 4 vCPUs (AMD EPYC).", "pydefect, finite-size charge corrections, 23 runs: 2 to 3 s each on 4 vCPUs (AMD EPYC), summing to 51 s.", "Its runs, timed or not, include those on the perfect crystal, and any on an element, but not those behind its hull of competing phases."]}}